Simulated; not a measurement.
{"formula": "ScGe3", "space_group": "Pm-3m", "property": "orbital make-up of the electronic states", "method": {"name": "r²SCAN, with Löwdin's projections of the states", "program": "our DFT code", "known_error": "In our tests on 61 crystals, our DFT code and VASP agreed within 0.05 eV on a centre and 1 point on a share nine times in ten, but another choice of orbitals often changes a share by 10 to 60% of itself, and typically moves a centre by 0.1 eV, or by 0.3 for an early metal's d and 0.7 for a metal's p."}, "notes": ["Our DFT code projects the states on free atoms' orbitals, made orthogonal by Löwdin's method, and our own script averages over energy, so counts and shares are approximate.", "A shell's centre is the mean energy of the middle 80% of its filled states, over all its element's atoms, and its marks are the means around their 10% and 90% points. Its count includes its share of the bonds, so a formally empty shell has one too.", "Energies are from the Fermi level, and states are counted down to −17 eV. A shell may have gaps between its marks, so its centre is a mean and needn't be a level. Weight in a distant band can pull a mark far out, and the centre too.", "Densities of states are of both spins, and are converged to about 5%, except beside narrow peaks and in dips. Those at the Fermi level are averaged over about 0.1 eV, so beside a steep edge they take in its tail.", "The rest of the states lies in shells that aren't named, such as most elements' outer s, or in no orbital, as between the atoms. Most metals' empty p shells aren't projected on, so their neighbours' counts and shares take in part of that weight.", "The d shell of Sc is wide enough to take in part of the neighbours' states, so its weight in the filled states and at the Fermi level can be too high."], "caution": "The crystal's structure or ground state is in some doubt; see the notes after the results.", "structure": {"cell": {"a": 4.164}, "sites": [["Sc", "1a", 0, 0, 0], ["Ge", "3c", 0, 0.5, 0.5]], "relaxed_in": "r²SCAN", "starting_structure": "a calculated one from the Alexandria database"}, "values": {"filled_shells": {"Sc 3d": {"electrons_per_atom": 2.0, "centre_eV": -2.92, "lower_mark_eV": -8.2, "upper_mark_eV": -0.4}, "Ge 4s": {"electrons_per_atom": 1.6, "centre_eV": -8.3, "lower_mark_eV": -11.9, "upper_mark_eV": -2.3}, "Ge 4p": {"electrons_per_atom": 2.6, "centre_eV": -4.0, "lower_mark_eV": -9.6, "upper_mark_eV": -1.0}}, "states_at_the_fermi_level_per_eV_per_atom": 0.55, "mean_states_per_eV_per_atom_in_ranges_from_the_fermi_level": {"−1.5 to 0 eV": 0.39, "−0.3 to 0 eV": 0.48, "0 to 0.3 eV": 0.45, "0 to 1.5 eV": 0.63}, "shares_at_the_fermi_level_percent": {"Ge 4p": 52, "Sc 3d": 29, "Ge 4s": 14, "the rest": 5}, "states_at_the_fermi_level_per_eV_per_atom_of_its_element": {"Sc 3d": 0.63, "Ge 4s": 0.1, "Ge 4p": 0.38}}, "ground_state": {"method": "r²SCAN", "program": "our DFT code", "energy_above_hull_meV_per_atom": 227, "magnetic_order": "none"}, "notes_on_the_results": {"notes": ["Within 1.5 eV of the Fermi level the density of states, per eV and atom and averaged over about 0.1 eV, is highest (0.97) at the upper end of that range. Within 1.5 eV of the Fermi level it is lowest (0.22) at −0.80 eV.", "The remaining notes are on the crystal's structure and ground state.", "Another structure of this formula, one built by analogy with a form of YGe₃, in space group Cmcm, lies 164 meV per atom below the crystal."]}, "run_times": {"this_property": ["Our DFT code, r²SCAN single point with density of states (4 atoms, 9×9×9 k-mesh, 16×16×16 k-mesh for the density of states): 11 s on 4 vCPUs (AMD EPYC)."]}}